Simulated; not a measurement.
{"formula": "Cu7Au3Al4", "space_group": "C2/m", "property": "Bader charges", "method": {"name": "r²SCAN, with Bader's analysis of the density", "program": "our DFT code", "known_error": "In our tests on over 100 crystals, our DFT code's and VASP's mean charges of an element differed by 0.01 e in the median, and by about 0.3 e at most, in perchlorates, where our DFT code's match a calculation with all the electrons."}, "notes": ["Sites are numbered by element in the order of the structure's list, and are given only where an element's atoms differ by 0.05 e or more.", "A Bader charge is not an oxidation state: in a salt it's usually smaller, and in an alloy it also counts how the atoms share the space.", "Our own script averages the atoms' charges, and gives any maximum of the density on a bond between two like atoms of a non-metal or metalloid to those atoms.", "Electrons between the atoms, as in an electride, count as an atom's unless the density has a maximum there.", "The values leave out spin–orbit coupling."], "structure": {"cell": {"a": 12.128, "b": 4.02, "c": 9.92, "beta": 126.87}, "sites": [["Cu", "2a", 0, 0, 0], ["Cu", "4i", 0.1837, 0, 0.926], ["Cu", "4i", 0.3402, 0, 0.5077], ["Cu", "4i", 0.4416, 0, 0.085], ["Au", "2c", 0, 0, 0.5], ["Au", "4i", 0.2906, 0, 0.7406], ["Al", "4i", 0.0726, 0, 0.2916], ["Al", "4i", 0.3637, 0, 0.265]], "relaxed_in": "r²SCAN", "starting_structure": "a calculated one from the Alexandria database"}, "values": {"mean_charges_e": {"Cu": -0.41, "Au": -1.26, "Al": 1.65}, "charges_of_unlike_sites_e": {"Cu1": -0.28, "Cu2": -0.51, "Cu3": -0.37, "Cu4": -0.41, "Au1": -1.53, "Au2": -1.12}, "mean_basin_volumes_Å3": {"Cu": 13.7, "Au": 22.3, "Al": 7.6}}, "ground_state": {"method": "r²SCAN", "program": "our DFT code", "energy_above_hull_meV_per_atom": 73, "magnetic_order": "none"}, "run_times": {"this_property": ["Our DFT code, r²SCAN single point with Bader charges (14 atoms, 480 k-points): 28 s on 16 vCPUs (AMD EPYC)."]}}